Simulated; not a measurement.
{"material": "TaCr₂ on GaN(0001)", "family": "contacts to nitride semiconductors", "design": {"semiconductor": "GaN", "face": "(0001)", "contact": "TaCr2"}, "name": "TaCr₂ on GaN(0001)", "semiconductor": "GaN", "semiconductor_face": "(0001)", "contact": "TaCr2", "contact_structure": "relaxed from COD 1527318", "contact_space_group": "P6_3/mmc", "spin": "none, so any magnetic order is left out", "terminating_element": null, "segregated_element": null, "method": "Periodic cells of alternating semiconductor and contact, each with two interfaces and its own orientation of the contact, which takes the strain. The learned potential PET-MAD chose each cell's endings and arrangement. Our DFT code then relaxed all but the semiconductor's middle in r²SCAN (PAW, 480 eV). A barrier joins r²SCAN's Fermi level to the bulk's HSE06 band edges through the electrostatic potential in that middle, with spin–orbit coupling in the valence edge. It is the named face's, and the interface energy is the mean of that face's and the opposite one's. The interface energy is against the bulk semiconductor and the strained contact, whose strain energy is the learned potential's, at the chemical potentials given, which are in the middle of any range that is left free, and against the pure element for any added atoms. That with no reservoir has each cell at the potentials that favour it least, of those that the two crystals allow. A relaxation has settled once its forces are under 0.12 eV/Å and the next step promises under 0.03 eV, or once they are under 0.35 eV/Å and two steps have gained under 0.03 eV.", "check_against_measurements": {"summary": "This method failed its comparison with measurements on such contacts. Against published electron barriers of 13 contacts on GaN and AlN, it was 1.16 eV off (root mean square), though studies of n-type and p-type layers differ by more than that among themselves. Within one study, the difference between two contacts was 1.00 eV off, which is worse than the 0.42 eV of predicting none. AlGaN₂, BN, most compounds and interface energies are unchecked. That comparison came before the search was made to favour stoichiometric faces, and a rerun of most of its cases was still worse than predicting none. The calculated gaps of GaN and AlN are 3.15 and 5.61 eV, against a measured 3.43 (Liu et al., MRS Proceedings) and 6.02 (Physical Review B 82, 075208, 2010). So these values are this method's, and aren't known to be a real contact's.", "properties": {}}, "notes": ["on this polar face the barrier is rough, as the potential's slope in the semiconductor's middle is followed in a straight line to the face", "every interface is clean and at 0 K; the search lets the outer 3 to 4 Å of each crystal mix, which for a reactive metal can take up most or all of the contact, as that may be only 11 Å thick", "the search is short and can miss the lowest arrangement, and the barriers have no image lowering or band bending", "the k-mesh is shifted to leave out the zone's centre, so states at a band's very edge aren't sampled; a negative barrier means that the Fermi level lies in the band, and its size is rough", "VASP supplied the band edges' small steps from the k-mesh to the true extrema, and the spin–orbit shift", "in choosing the cells, any more or less N than a stoichiometric face has was priced at whichever end of the semiconductor's range of chemical potentials favours it least", "the search could add or remove outer atoms, so the element that meets the contact needn't be the one that usually ends this face"], "caution": "Some of these results are doubtful; see the notes after them.", "electron_barrier_eV": 0.19, "hole_barrier_eV": 2.96, "hse06_band_gap_eV": 3.15, "interface_energy_J_per_m2": 1.13, "interface_energy_with_no_reservoir_J_per_m2": 1.73, "values_are": "means over the cells", "cells_without_a_result": 0, "barrier_standard_error_eV": 0.27, "barrier_standard_error_is": "from the 0.27 eV by which such a contact's cells usually scatter", "chemical_potentials_against_the_elements_eV": {"Ga": -0.65, "N": -0.65, "Ta": -0.16, "Cr": -0.08}, "cells": [{"contact_face": "(0001)", "contact_strains_percent": [0.0, 0.0], "area_angstrom2": 61.6, "formula": "Cr39Ga55N61Ta24", "electron_barrier_eV": 0.19, "hole_barrier_eV": 2.96, "interface_energy_J_per_m2": 1.13, "rough_electron_barrier_at_the_opposite_face_eV": 0.8, "k_mesh": [4, 4, 1], "largest_force_eV_per_angstrom": 0.105, "relaxation_settled": true, "thickest_mixed_layer_angstrom": 2.6, "contact_atoms": 63, "contact_atoms_over_3.6_angstrom_from_the_semiconductors": 31, "structure_from_the_learned_potential": {"lattice_angstrom": [[-1.594, 8.284, 0.0], [-6.377, -5.523, 0.0], [1.531, -2.432, 35.946]], "species": ["Cr", "Cr", "Cr", "Cr", "Cr", "Cr", "Cr", "Cr", "Cr", "Ta", "Ta", "Ta", "N", "Cr", "Cr", "Cr", "Ta", "Ta", "Ta", "N", "N", "N", "N", "N", "Ta", "N", "Ga", "Ga", "Ga", "Ga", "Ga", "Ga", "N", "N", "N", "N", "N", "N", "N", "Ga", "Ga", "Ga", "Ga", "Ga", "Ga", "Ga", "N", "N", "N", "N", "N", "N", "N", "Ga", "Ga", "Ga", "Ga", "Ga", "Ga", "Ga", "N", "N", "N", "N", "N", "N", "N", "Ga", "Ga", "Ga", "Ga", "Ga", "Ga", "Ga", "N", "N", "N", "N", "N", "N", "N", "Ga", "Ga", "Ga", "Ga", "Ga", "Ga", "Ga", "N", "N", "N", "N", "N", "N", "N", "Ga", "Ga", "Ga", "Ga", "Ga", "Ga", "Ga", "N", "N", "N", "N", "N", "N", "N", "Ga", "Ga", "Ga", "Ga", "Ga", "Ga", "Ga", "Ga", "N", "N", "N", "N", "N", "Ga", "Ga", "Ga", "Ga", "Ga", "N", "Ga", "N", "N", "N", "N", "N", "N", "Ta", "Ta", "Cr", "Cr", "Cr", "Ta", "Ta", "Ta", "Cr", "Cr", "Cr", "Cr", "Cr", "Cr", "Cr", "Cr", "Cr", "Ta", "Ta", "Ta", "Cr", "Cr", "Cr", "Ta", "Ta", "Ta", "Cr", "Cr", "Cr", "Cr", "Cr", "Cr", "Cr", "Cr", "Cr", "Ta", "Ta", "Ta", "Cr", "Cr", "Cr", "Ta", "Ta", "Ta"], "cartesian_positions_angstrom": [[-3.99, 4.866, -14.843], [-1.499, 5.363, -14.812], [-3.098, 0.738, -14.806], [-5.528, 0.247, -14.807], [-4.77, -3.891, -14.806], [-1.517, -1.053, -14.797], [-6.362, -2.036, -14.809], [-4.758, 2.59, -14.799], [-0.775, 1.196, -14.762], [-3.924, -1.651, -13.377], [-7.091, 2.132, -13.239], [-2.488, 3.14, -13.248], [-4.011, 4.844, -12.959], [-4.516, 1.11, -12.786], [-2.67, 5.979, -12.681], [-6.316, -3.355, -12.604], [-6.556, -0.727, -12.463], [-1.879, 0.304, -12.389], [-5.472, 3.978, -11.958], [-4.948, -2.218, -11.647], [-1.517, 2.221, -11.402], [-2.069, 7.33, -11.347], [-5.449, 2.027, -11.399], [-3.314, 0.074, -10.768], [-3.305, 2.123, -10.507], [-6.64, -0.354, -10.461], [-6.793, 1.552, -10.134], [-4.824, -0.963, -10.102], [-5.864, -3.908, -10.067], [-1.936, -1.28, -9.994], [-1.847, 4.354, -9.819], [-4.371, 4.687, -9.794], [-3.209, 1.86, -8.294], [-6.429, 1.826, -8.214], [-6.356, -3.65, -8.19], [-4.762, -0.944, -8.156], [-1.583, -0.892, -8.11], [-1.598, 4.598, -7.927], [-4.744, 4.62, -7.912], [-3.191, 0.048, -7.52], [-4.79, 2.734, -7.502], [-6.377, -5.502, -7.481], [-6.358, -0.01, -7.462], [-1.623, 2.719, -7.468], [-4.768, -2.746, -7.423], [-3.162, 5.568, -7.32], [-4.795, -2.755, -5.495], [-6.359, 0.005, -5.518], [-3.189, 0.008, -5.559], [-4.789, 2.74, -5.542], [0.008, 0.008, -5.538], [-1.599, 2.734, -5.524], [-3.181, 5.541, -5.419], [-6.379, -3.684, -4.855], [-1.576, 4.592, -4.862], [-4.771, -0.91, -4.861], [-6.376, 1.838, -4.863], [-1.596, -0.893, -4.853], [-3.198, 1.834, -4.864], [-4.788, 4.59, -4.863], [-6.377, -3.682, -2.917], [-1.594, 4.602, -2.917], [-4.783, -0.92, -2.917], [-6.377, 1.841, -2.917], [-1.594, -0.92, -2.917], [-3.188, 1.841, -2.917], [-4.783, 4.602, -2.917], [-4.783, -2.761, -2.277], [-6.377, 0.0, -2.277], [-3.188, 0.0, -2.277], [-4.783, 2.761, -2.277], [0.0, 0.0, -2.277], [-1.594, 2.761, -2.277], [-3.188, 5.522, -2.277], [-4.783, -2.761, -0.32], [-6.377, 0.0, -0.32], [-3.188, 0.0, -0.32], [-4.783, 2.761, -0.32], [0.0, 0.0, -0.32], [-1.594, 2.761, -0.32], [-3.188, 5.522, -0.32], [-6.377, -3.682, 0.32], [-1.594, 4.602, 0.32], [-4.783, -0.92, 0.32], [-6.377, 1.841, 0.32], [-1.594, -0.92, 0.32], [-3.188, 1.841, 0.32], [-4.783, 4.602, 0.32], [-6.377, -3.682, 2.277], [-1.594, 4.602, 2.277], [-4.783, -0.92, 2.277], [-6.377, 1.841, 2.277], [-1.594, -0.92, 2.277], [-3.188, 1.841, 2.277], [-4.783, 4.602, 2.277], [-4.783, -2.761, 2.917], [-6.377, 0.0, 2.917], [-3.188, 0.0, 2.917], [-4.783, 2.761, 2.917], [0.0, 0.0, 2.917], [-1.594, 2.761, 2.917], [-3.188, 5.522, 2.917], [-4.796, -2.788, 4.921], [-6.364, 0.026, 4.821], [-3.175, 0.005, 4.9], [-4.775, 2.748, 4.89], [-0.028, -0.015, 4.905], [-1.613, 2.783, 4.893], [-3.175, 5.522, 4.88], [-6.442, -3.701, 5.482], [-1.57, 4.633, 5.638], [-4.794, -0.896, 5.414], [-6.382, 1.844, 5.491], [-1.616, -0.949, 5.559], [-3.177, 1.846, 5.541], [-4.74, 4.581, 5.453], [-4.813, -2.798, 7.679], [-4.9, -0.951, 7.403], [-4.789, 4.543, 7.456], [-6.429, 1.762, 7.468], [-1.688, -0.969, 7.572], [-6.435, -3.721, 7.528], [-3.359, -0.06, 8.148], [-6.719, -0.202, 7.716], [-4.858, 2.706, 8.118], [-1.632, 8.208, 8.158], [-3.291, 5.459, 8.274], [-3.208, 1.827, 7.548], [-1.612, 2.658, 8.354], [-1.536, 4.572, 9.122], [-7.766, 2.378, 10.051], [-4.714, 2.948, 10.056], [-3.809, 5.694, 10.139], [-4.087, -0.199, 10.058], [-1.571, 1.857, 10.116], [-3.441, 1.564, 10.887], [-1.844, 6.001, 10.786], [-6.179, 2.41, 11.024], [-2.953, -1.238, 11.073], [-1.285, 3.416, 11.115], [-0.789, 0.612, 11.619], [-4.093, 4.286, 11.647], [-5.539, -0.317, 11.651], [-6.41, 3.833, 13.068], [-4.015, -2.153, 13.071], [-4.802, 1.948, 13.201], [-2.428, 2.491, 13.198], [-6.36, -2.608, 13.084], [-3.162, 6.629, 13.19], [-3.166, 0.187, 13.213], [-7.183, 1.49, 13.198], [-1.638, 4.78, 13.183], [-4.024, 4.305, 14.658], [-5.585, -0.33, 14.666], [-0.79, 0.633, 14.66], [-2.926, -1.22, 15.135], [-6.122, 2.445, 15.138], [-1.357, 3.38, 15.134], [-1.873, 6.136, 15.659], [-3.467, 1.536, 15.658], [-5.063, -3.067, 15.605], [-4.264, 5.66, 17.141], [-5.858, 1.04, 17.163], [-1.07, 1.978, 17.151], [-5.055, 3.388, 17.144], [-6.643, -1.216, 17.15], [-1.844, -0.282, 17.16], [-2.701, 3.848, 17.155], [-4.282, -0.765, 17.15], [-7.469, 2.926, 17.154], [-1.874, 6.145, 18.672], [-3.478, 1.525, 18.647], [-5.061, -3.068, 18.655], [-2.938, -1.229, 19.167], [-6.134, 2.455, 19.179], [-1.335, 3.382, 19.167], [-4.0, 4.288, 19.612], [-5.588, -0.314, 19.661], [-0.827, 0.625, 19.669]]}, "structure_relaxed_in_r2scan": {"lattice_angstrom": [[-1.594, 8.284, 0.0], [-6.377, -5.523, 0.0], [1.931, -2.329, 36.002]], "species": ["Cr", "Cr", "Cr", "Cr", "Cr", "Cr", "Cr", "Cr", "Cr", "Ta", "Ta", "Ta", "N", "Cr", "Cr", "Cr", "Ta", "Ta", "Ta", "N", "N", "N", "N", "N", "Ta", "N", "Ga", "Ga", "Ga", "Ga", "Ga", "Ga", "N", "N", "N", "N", "N", "N", "N", "Ga", "Ga", "Ga", "Ga", "Ga", "Ga", "Ga", "N", "N", "N", "N", "N", "N", "N", "Ga", "Ga", "Ga", "Ga", "Ga", "Ga", "Ga", "N", "N", "N", "N", "N", "N", "N", "Ga", "Ga", "Ga", "Ga", "Ga", "Ga", "Ga", "N", "N", "N", "N", "N", "N", "N", "Ga", "Ga", "Ga", "Ga", "Ga", "Ga", "Ga", "N", "N", "N", "N", "N", "N", "N", "Ga", "Ga", "Ga", "Ga", "Ga", "Ga", "Ga", "N", "N", "N", "N", "N", "N", "N", "Ga", "Ga", "Ga", "Ga", "Ga", "Ga", "Ga", "Ga", "N", "N", "N", "N", "N", "Ga", "Ga", "Ga", "Ga", "Ga", "N", "Ga", "N", "N", "N", "N", "N", "N", "Ta", "Ta", "Cr", "Cr", "Cr", "Ta", "Ta", "Ta", "Cr", "Cr", "Cr", "Cr", "Cr", "Cr", "Cr", "Cr", "Cr", "Ta", "Ta", "Ta", "Cr", "Cr", "Cr", "Ta", "Ta", "Ta", "Cr", "Cr", "Cr", "Cr", "Cr", "Cr", "Cr", "Cr", "Cr", "Ta", "Ta", "Ta", "Cr", "Cr", "Cr", "Ta", "Ta", "Ta"], "cartesian_positions_angstrom": [[-4.245, 4.877, -14.996], [-1.773, 5.397, -14.945], [-3.388, 0.758, -14.925], [-5.798, 0.276, -14.939], [-4.996, -3.853, -14.969], [-1.808, -1.014, -14.975], [-6.61, -1.971, -14.943], [-5.044, 2.591, -14.94], [-1.034, 1.258, -14.905], [-4.136, -1.711, -13.48], [-7.441, 2.23, -13.511], [-2.701, 3.158, -13.444], [-4.295, 4.768, -13.055], [-4.889, 1.294, -12.844], [-2.923, 5.933, -12.892], [-6.56, -3.312, -12.753], [-6.713, -0.644, -12.53], [-2.174, 0.312, -12.552], [-5.749, 3.916, -11.991], [-5.206, -2.127, -11.772], [-1.75, 2.276, -11.658], [-2.373, 7.29, -11.793], [-5.11, 2.1, -11.165], [-3.232, 0.017, -10.632], [-3.255, 2.046, -10.427], [-6.688, -0.171, -10.528], [-6.709, 1.722, -10.077], [-4.885, -0.935, -10.166], [-5.842, -4.054, -10.015], [-1.836, -1.281, -10.037], [-1.909, 4.472, -9.873], [-4.458, 4.751, -9.878], [-3.188, 1.854, -8.244], [-6.357, 1.824, -8.102], [-6.345, -3.684, -8.165], [-4.778, -0.95, -8.175], [-1.563, -0.907, -8.082], [-1.593, 4.607, -7.951], [-4.733, 4.619, -7.946], [-3.186, 0.017, -7.547], [-4.763, 2.751, -7.478], [-6.355, -5.532, -7.458], [-6.348, -0.016, -7.47], [-1.596, 2.734, -7.494], [-4.76, -2.751, -7.452], [-3.161, 5.557, -7.338], [-4.782, -2.757, -5.501], [-6.355, -0.005, -5.504], [-3.185, 0.002, -5.556], [-4.77, 2.75, -5.511], [0.016, 0.004, -5.506], [-1.588, 2.737, -5.526], [-3.175, 5.536, -5.421], [-6.37, -3.682, -4.869], [-1.572, 4.588, -4.875], [-4.766, -0.915, -4.874], [-6.364, 1.833, -4.874], [-1.592, -0.897, -4.866], [-3.183, 1.83, -4.877], [-4.78, 4.594, -4.871], [-6.377, -3.682, -2.917], [-1.594, 4.602, -2.917], [-4.783, -0.92, -2.917], [-6.377, 1.841, -2.917], [-1.594, -0.92, -2.917], [-3.188, 1.841, -2.917], [-4.783, 4.602, -2.917], [-4.783, -2.761, -2.277], [-6.377, 0.0, -2.277], [-3.188, 0.0, -2.277], [-4.783, 2.761, -2.277], [0.0, 0.0, -2.277], [-1.594, 2.761, -2.277], [-3.188, 5.522, -2.277], [-4.783, -2.761, -0.32], [-6.377, 0.0, -0.32], [-3.188, 0.0, -0.32], [-4.783, 2.761, -0.32], [0.0, 0.0, -0.32], [-1.594, 2.761, -0.32], [-3.188, 5.522, -0.32], [-6.377, -3.682, 0.32], [-1.594, 4.602, 0.32], [-4.783, -0.92, 0.32], [-6.377, 1.841, 0.32], [-1.594, -0.92, 0.32], [-3.188, 1.841, 0.32], [-4.783, 4.602, 0.32], [-6.377, -3.682, 2.277], [-1.594, 4.602, 2.277], [-4.783, -0.92, 2.277], [-6.377, 1.841, 2.277], [-1.594, -0.92, 2.277], [-3.188, 1.841, 2.277], [-4.783, 4.602, 2.277], [-4.783, -2.761, 2.917], [-6.377, 0.0, 2.917], [-3.188, 0.0, 2.917], [-4.783, 2.761, 2.917], [0.0, 0.0, 2.917], [-1.594, 2.761, 2.917], [-3.188, 5.522, 2.917], [-4.803, -2.774, 4.875], [-6.417, -0.018, 4.866], [-3.213, -0.018, 4.877], [-4.799, 2.738, 4.872], [-0.012, -0.036, 4.874], [-1.612, 2.747, 4.875], [-3.192, 5.514, 4.88], [-6.408, -3.722, 5.463], [-1.611, 4.581, 5.564], [-4.834, -0.913, 5.486], [-6.386, 1.802, 5.544], [-1.616, -0.93, 5.529], [-3.204, 1.822, 5.513], [-4.783, 4.582, 5.46], [-4.829, -2.784, 7.794], [-4.896, -0.945, 7.45], [-4.816, 4.596, 7.426], [-6.365, 1.773, 7.486], [-1.637, -0.91, 7.494], [-6.396, -3.747, 7.428], [-3.299, -0.053, 8.078], [-6.465, -0.06, 8.413], [-4.801, 2.761, 8.081], [-1.57, 8.232, 8.118], [-3.248, 5.519, 8.126], [-3.217, 1.798, 7.467], [-1.597, 2.678, 8.124], [-1.664, 4.537, 7.528], [-7.589, 2.647, 10.006], [-4.51, 3.095, 9.978], [-3.495, 5.792, 10.016], [-3.852, -0.101, 9.968], [-1.403, 2.198, 10.003], [-3.24, 1.681, 10.777], [-1.65, 6.307, 10.833], [-5.948, 2.554, 11.001], [-2.677, -1.092, 11.02], [-1.059, 3.58, 11.174], [-0.572, 0.829, 11.548], [-3.93, 4.454, 11.548], [-5.379, -0.199, 11.459], [-6.252, 4.04, 13.04], [-3.848, -2.005, 13.047], [-4.656, 2.103, 13.098], [-2.302, 2.654, 13.104], [-6.18, -2.422, 13.043], [-3.035, 6.808, 13.112], [-3.008, 0.354, 13.09], [-7.018, 1.682, 13.114], [-1.484, 4.952, 13.118], [-3.883, 4.465, 14.575], [-5.435, -0.171, 14.547], [-0.64, 0.796, 14.58], [-2.791, -1.059, 15.078], [-5.977, 2.601, 15.084], [-1.206, 3.538, 15.059], [-1.732, 6.287, 15.551], [-3.329, 1.689, 15.548], [-4.922, -2.91, 15.539], [-4.126, 5.793, 17.07], [-5.73, 1.193, 17.065], [-0.939, 2.13, 17.069], [-4.918, 3.536, 17.063], [-6.505, -1.06, 17.056], [-1.718, -0.14, 17.064], [-2.56, 3.996, 17.065], [-4.151, -0.624, 17.057], [-7.352, 3.083, 17.067], [-1.745, 6.293, 18.576], [-3.349, 1.656, 18.557], [-4.932, -2.925, 18.584], [-2.799, -1.092, 19.077], [-6.001, 2.6, 19.072], [-1.218, 3.515, 19.075], [-3.867, 4.419, 19.537], [-5.463, -0.166, 19.518], [-0.697, 0.766, 19.556]]}}], "notes_on_the_results": {"notes": ["in cell 1 the two interfaces together hold much more N than the semiconductor's formula gives, as the search could add and remove atoms; a real contact with less N to draw on could have another barrier", "at electron barriers under 0.29 eV the Fermi level is inside r²SCAN's own conduction band, whose electrons may hold the barrier up", "in its cell the two crystals have mixed, so the interface isn't abrupt: the barrier there is that of the mixed layer found, and not of the contact's own crystal and face, and the interface energy includes the heat of that reaction, as far as this thin cell and short search let it go", "the search could add or remove atoms at the chemical potentials given, as if from a reservoir, and the interface energy includes what that gained; had the two crystals been their only source, with pure elements left over, the same cells would give 1.73 J/m², or less if those elements reacted in turn"]}, "run_times": ["structure search with the learned potential PET-MAD (179 atoms): 711 s on 16 vCPUs (Intel Xeon).", "r²SCAN relaxation in our DFT code (179 atoms): 457 s on 16 vCPUs (AMD EPYC).", "r²SCAN single point in our DFT code (179 atoms): 1,354 s on 16 vCPUs (Intel Xeon)."]}